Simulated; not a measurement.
{"formula": "Tl4PbI6", "space_group": "Pbam", "property": "lattice thermal conductivity", "of": {"temperature_K": 300}, "method": {"name": "the phonons' Boltzmann equation with three-phonon, four-phonon and isotope scattering, and wave-like tunnelling between branches, on forces from r²SCAN+rVV10", "program": "The DFT code, phono3py 4.13 and FourPhonon 1.3, with our own scripts for the force constants", "known_error": "In our tests near 300 K, some in PBEsol, crystals that were too anharmonic for this method or had imaginary modes came out at 0.3 to 4 times the measured value."}, "notes": ["An element's sites are numbered in the order in which the structure lists them.", "Wavevectors q are in the reciprocal axes of the conventional cell.", "The vibrations are calculated without spin–orbit coupling, which can shift them with such heavy atoms.", "The remaining notes are on the crystal's structure and ground state.", "Without spin–orbit coupling, the gap in r²SCAN+rVV10 of a halide of Tl or Pb is typically about 10% too narrow.", "With spin–orbit coupling a gap in r²SCAN+rVV10 is usually too narrow, so it needn't be nearer the real one than the gap without."], "caution": "Some of these results are doubtful; see the notes after them.", "values": {"conductivity_W_per_m_K": null}, "structure": {"cell": {"a": 9.849, "b": 18.967, "c": 4.578}, "sites": [["Tl", "4g", 0.1032, 0.4199, 0], ["Tl", "4g", 0.2021, 0.7046, 0], ["Pb", "2b", 0, 0, 0.5], ["I", "4g", 0.061, 0.8836, 0], ["I", "4h", 0.0959, 0.2855, 0.5], ["I", "4h", 0.1939, 0.5547, 0.5]], "relaxed_in": "r²SCAN+rVV10", "starting_structure": "a measured one from the Crystallography Open Database"}, "ground_state": {"method": "r²SCAN+rVV10", "program": "dft", "energy_above_hull_meV_per_atom": 0, "magnetic_order": "none"}, "notes_on_the_results": {"notes": ["The conductivity isn't settled, since in displacements as large as thermal motion's at 300 K the cubic forces are 30.3% of the harmonic ones, and we trust force constants of the lattice at rest only up to 30%. The fitted force constants give no imaginary phonon.", "Its phonons' widths are on average 9.1% of their frequencies, where we trust this perturbation theory only up to 8%. The solution itself came to 0.22 W/(m K), as a mean over directions. That and the figures below may be far off, and count as no values. In our tests, crystals that were too anharmonic mostly came out at 0.4 to 0.9 times their measured conductivities, but CuI at 4 times. The force constants were fitted to the forces in 64 randomly displaced supercells, with Born charges found by perturbation theory with r²SCAN.", "By direction, the solution came to 0.18 W/(m K) along a, 0.21 along b and 0.26 along c.", "The heat capacity is 1.06 MJ/(m³ K). In displacements as large as classical thermal motion's, the cubic forces are 30% of the harmonic ones. The strongest bonds set that figure, which says little of a loosely held atom. Over all the modes, most of which carry little heat, the phonons' widths are on average 9.1% of their frequencies. Four-phonon collisions make 25% of the scattering of those that carry the heat.", "Half of the heat is carried by phonons below 15 cm⁻¹, and nine tenths below 63, in a spectrum that reaches 112. Half is carried by free paths of over 6.5 nm, in modes that hold 0.70% of the heat capacity. Half is carried by phonons that are faster than 0.94 km/s, and half by those that live longer than 6.1 ps. These medians follow whichever modes still carry the heat, so more scattering can raise them.", "By frequency, in steps of 10 cm⁻¹ from zero, the shares of the heat are 24, 37, 15, 9, 3, 1, 2, 2 and 2%, with 5% above 90. By branch, counted from the lowest at each wavevector, the first 6 carry 21, 17, 13, 9, 6 and 1%, and the other 60 together 34%.", "These are the 8 modes with the largest shares of the heat on this mesh of 273 wavevectors, each with its number of equivalent wavevectors, its frequency, speed and lifetime, and their joint share: branch 3 at q = (0, 0, 1/13), ×2, 12 cm⁻¹, 2.0 km/s, 16 ps, 3.9%; branch 4 at q = (1/7, 1/3, 0), ×4, 15 cm⁻¹, 1.8 km/s, 11 ps, 3.7%; branch 3 at q = (1/7, 0, 0), ×2, 10 cm⁻¹, 2.1 km/s, 14 ps, 2.9%; branch 5 at q = (1/7, 1/3, 1/13), ×8, 20 cm⁻¹, 1.9 km/s, 4.3 ps, 2.6%; branch 3 at q = (1/7, 0, 1/13), ×4, 15 cm⁻¹, 1.9 km/s, 7.2 ps, 2.5%; branch 1 at q = (1/7, 0, 0), ×2, 5 cm⁻¹, 1.0 km/s, 46 ps, 2.3%; branch 1 at q = (1/7, 1/3, 1/13), ×8, 9 cm⁻¹, 0.89 km/s, 16 ps, 2.2%; branch 2 at q = (1/7, 1/3, 1/13), ×8, 11 cm⁻¹, 1.1 km/s, 10 ps, 2.2%. The modes nearest Γ also stand for the longer waves that the mesh misses, so their shares, and those of the lowest frequencies, depend on the mesh. The four-phonon rates are sampled at random, so the lifetime and share of a mode that is scattered mostly that way can be far off.", "It would be 20% higher without four-phonon scattering, the same with one isotope of each element, and the same by relaxation times, which treat every collision as resisting the flow. Tunnelling between modes gives 47% of it, or 0.10 W/(m K), which is left out of the shares of the heat above. Our own correction for the longest sound waves, which phono3py's mesh samples poorly, gives 8% of the conductivity. In grains of 100 nm, whose walls scatter every phonon, it is 0.20 W/(m K), or 91% as much. That includes 0.10 W/(m K) of tunnelling, which was calculated again with the walls' scattering added to the modes' widths. Of the heat in those grains, tunnelling aside, half is carried below 16 cm⁻¹ and nine tenths below 69, and the lowest three branches carry 47%. With tunnelling, the conductivity within such a grain is 0.17 W/(m K) along a, 0.20 along b and 0.24 along c. Tunnelling isn't calculated again for the mean values without four-phonon scattering and with one isotope of each element, but is held at 0.10 W/(m K).", "By the fitted force constants, the lowest optical mode at Γ is 16 cm⁻¹, moving the atoms mostly along a, with 44% of its kinetic energy on I (22% on I3 and 20% on I1), 36% on Tl (36% on Tl1) and 20% on Pb; and the lowest mode of the waves that double the cell, at q = (0, 1/2, 0), is 9 cm⁻¹, moving the atoms mostly along a, with 48% of its kinetic energy on Tl (25% on Tl2 and 23% on Tl1), 40% on I (14% on I1 and 13% on I3) and 12% on Pb. Under 40 cm⁻¹ the fit can be off by tens of cm⁻¹, and can hide a weak instability. A mode can be low because its atoms are heavy, so these shares needn't show which atom is held most loosely.", "At 300 K its phonons are strongly damped. Heat then also shifts their frequencies, which is left out, and can change the value by a third or more.", "A separate calculation of its harmonic spectrum, by frozen waves, found no imaginary mode at its own wavevectors.", "The remaining notes are on the crystal's structure and ground state.", "The ground state's band edges weren't searched for again with spin–orbit coupling, so its gap with that may be too wide."]}, "run_times": {"this_property": ["Drawing of randomly displaced supercells: 3 s on 4 vCPUs (Intel Xeon).", "r²SCAN+rVV10 single point, 68 runs: from 10 s (66 atoms, 2 k-points) to 81 s (110 atoms, 2 k-points) on 16 vCPUs, summing to 39 min.", "r²SCAN DFPT permittivity and Born charges with their ground state (22 atoms, 16 k-points, further k-points of its own for the field's response): 2.5 min on 16 vCPUs (Intel Xeon).", "phono3py and FourPhonon, phonon Boltzmann transport with three-phonon scattering and randomly sampled four-phonon processes, after a fit of force constants to given forces (22 atoms, 273 three-phonon q-points): 4.2 min on 16 vCPUs (AMD EPYC).", "Together these used 12 vCPU-hours."]}}